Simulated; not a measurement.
{"material": "amorphous Ge₄₁As₂₈Te₃₁", "nominal_atomic_percent": {"As": 28.0, "Ge": 41.0, "Te": 31.0}, "how_its_cells_were_made": "A learned potential (a NEP) cooled 6 melts of about 100 atoms (starting temperature 1200 K) at 0.7 K/ps, under 0.3 GPa, and another, PET-MAD, annealed them. VASP, in r²SCAN+rVV10 without spin, then relaxed each glass's atoms and volume at 0 K. The melts were cooled under a load, which was chosen to bring six trial glasses near their measured densities. So fast a quench leaves more disorder than a real glass has, and the composition may really crystallise or unmix.", "cell": "Number 5 of 6. One cell's values scatter about the glass's.", "atoms_in_the_cell": {"As": 28, "Ge": 41, "Te": 31}, "structure": {"method": "A learned potential's quench, last relaxed in r²SCAN+rVV10 by our DFT code.", "cubic_cell_side_angstrom": 14.183, "positions_angstrom": {"As": [[5.65, 3.38, 1.42], [7.78, 8.88, 6.2], [5.0, 7.27, 1.8], [8.33, 10.43, 9.6], [1.24, 13.52, 4.19], [2.55, 0.45, 1.2], [13.05, 5.1, 4.47], [4.37, 10.94, 9.04], [2.38, 3.1, 3.38], [4.3, 8.21, 5.55], [9.12, 8.43, 1.49], [8.18, 11.1, 7.26], [6.45, 7.59, 7.85], [6.06, 9.67, 4.58], [2.06, 8.79, 4.68], [8.53, 7.07, 9.04], [11.55, 5.05, 8.3], [12.47, 6.91, 9.75], [12.73, 11.4, 12.37], [0.97, 2.42, 1.26], [1.84, 13.43, 13.25], [10.82, 4.02, 4.49], [4.72, 12.37, 1.04], [4.37, 0.28, 9.65], [9.41, 5.67, 7.23], [13.29, 1.47, 2.6], [2.64, 12.88, 6.14], [2.11, 5.42, 4.15]], "Ge": [[1.03, 7.66, 6.83], [4.44, 6.25, 4.06], [3.73, 11.84, 13.0], [7.3, 5.55, 10.7], [7.75, 3.16, 0.08], [5.02, 12.45, 10.95], [6.79, 8.9, 2.3], [12.13, 6.62, 2.75], [1.45, 10.77, 5.97], [7.51, 12.3, 11.02], [5.69, 5.53, 0.16], [14.07, 6.78, 13.22], [3.33, 9.37, 13.1], [13.67, 11.84, 4.99], [0.61, 1.74, 4.59], [4.32, 1.83, 0.08], [4.66, 2.58, 4.67], [1.74, 4.52, 6.6], [4.78, 12.22, 4.96], [11.51, 3.17, 2.28], [5.51, 2.2, 10.66], [0.71, 11.27, 13.98], [2.75, 8.3, 1.14], [12.46, 10.66, 3.17], [12.78, 13.65, 11.35], [8.59, 3.52, 8.16], [11.07, 10.41, 10.62], [7.62, 2.03, 11.99], [6.8, 11.09, 1.16], [12.92, 6.44, 6.62], [6.08, 9.32, 9.59], [11.34, 1.63, 5.21], [8.99, 0.03, 11.56], [12.37, 10.08, 8.32], [10.39, 0.06, 13.69], [10.2, 10.63, 2.08], [0.26, 13.96, 7.49], [5.85, 11.94, 7.28], [11.05, 11.9, 0.04], [4.31, 5.63, 12.18], [2.11, 6.09, 10.72]], "Te": [[9.12, 1.43, 6.63], [8.34, 12.25, 2.99], [5.98, 4.01, 8.74], [5.66, 0.27, 3.88], [11.57, 8.71, 6.18], [8.34, 10.88, 13.17], [9.42, 3.81, 10.71], [13.68, 4.99, 11.11], [0.87, 9.9, 8.38], [0.85, 13.78, 10.09], [9.44, 1.55, 1.54], [10.82, 0.05, 9.69], [6.38, 4.79, 4.92], [6.54, 0.08, 8.25], [3.11, 10.8, 2.54], [13.54, 8.62, 1.87], [2.2, 5.62, 14.15], [3.04, 6.41, 8.1], [6.23, 0.17, 13.64], [8.33, 5.72, 14.15], [9.72, 7.09, 3.62], [12.54, 1.41, 13.07], [13.31, 12.58, 1.53], [3.41, 2.96, 12.02], [11.03, 7.94, 11.67], [13.38, 2.31, 6.86], [3.23, 2.29, 6.87], [5.62, 8.46, 12.08], [12.09, 12.49, 7.02], [1.3, 8.58, 11.56], [11.97, 5.1, 0.57]]}}, "density": {"method": "The volume that VASP's r²SCAN+rVV10 gave after the learned potential's quench.", "known_error": "It was about 4% under the measured density in 32 chalcogenide glasses and films.", "g_per_cm3": 5.26}, "thermal_conductivity": {"method": "Calculated by the harmonic theory of Allen and Feldman, in r²SCAN+rVV10 without spin, by our plane-wave PAW DFT code. That relaxed the cell's atoms again at its volume, to 0.003 eV/Å, and found its force constants by perturbation theory, at 300 eV and Γ. They were interpolated to 4×4×4 wavevectors. The long-ranged forces of the Born charges are left out in this cell, where the filled and empty levels at that k-point, which may be a defect's, lie within 0.5 eV, and the levels there are smeared by 0.05 eV. A mode's diffusivity sums its couplings to the others by the heat flux, and we gave that sum's delta function a Gaussian's standard deviation of 0.4 meV, which is four spacings of the lower half of the modes. The modes have Bose–Einstein statistics, and the structure is frozen at every temperature. Anharmonicity, the long free paths of sound waves, any electrons' heat and a film's interfaces are left out.", "known_error": "It usually reads low, and it failed its check on changes. For about 35 chalcogenide glasses and films at room temperature, it gave a median of about 0.75 of the measured value, and 0.6 to 1.15 for eight in ten. Most bulk selenides read about 0.7, as did Ge₂Sb₂Te₅, the best-measured film, while one laboratory's films and two Te-rich glasses mostly read high. It followed the changes among bulk Ge–Ga–Se glasses, but among like tellurides it did worse than assuming none. Other temperatures are unchecked, and many such glasses soften or crystallise below 600 K.", "at_300_k_w_per_m_k": 0.182, "along_x_y_and_z_at_300_k_w_per_m_k": [0.162, 0.208, 0.177], "by_temperature_w_per_m_k": {"100 K": 0.164, "150 K": 0.174, "200 K": 0.179, "250 K": 0.181, "300 K": 0.182, "400 K": 0.183, "500 K": 0.184, "600 K": 0.184}}, "run_times": ["r²SCAN+rVV10 relaxation, perturbation theory and Allen–Feldman sums in our DFT code (100 atoms): 815 s on 16 vCPUs (AMD EPYC)."]}